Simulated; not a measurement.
{"formula": "Ba4RhSbO8", "space_group": "Cmmm", "property": "point defect", "of": {"defect": "F on O's site", "site": ["O", "4i", 0, 0.158, 0]}, "method": {"name": "HSE06 supercell at one k-point, with the atoms held where r²SCAN left them after a search in PBEsol, and corrected for its size", "program": "VASP 6.6.1, with our DFT code for the band gap and the permittivities, and pydefect 0.10.1 for the correction"}, "notes": ["Only the nearest neighbours are listed, so longer bonds may be left out."], "caution": "Some of these results are doubtful; see the notes after them.", "structure": {"cell": {"a": 5.76, "b": 13.321, "c": 5.76}, "sites": [["Ba", "4i", 0, 0.3535, 0], ["Ba", "4j", 0, 0.144, 0.5], ["Rh", "2a", 0, 0, 0], ["Sb", "2c", 0.5, 0, 0.5], ["O", "4i", 0, 0.158, 0], ["O", "4j", 0, 0.3509, 0.5], ["O", "8o", 0.2535, 0, 0.2576]], "relaxed_in": "r²SCAN", "starting_structure": "a guess, made by putting other elements into another crystal's structure, and relaxing or resizing it with learned potentials"}, "values": {"host_band_gap_eV": 1.84, "stable_charges": [1, 0], "transition_levels": [{"charges": "+1/0", "above_valence_band_eV": null, "below_conduction_band_eV": null}]}, "ground_state": {"method": "r²SCAN", "program": "our DFT code", "energy_above_hull_meV_per_atom": 0, "magnetic_order": "none"}, "notes_on_the_results": {"notes": ["Charges from +1 to −1 were calculated, in a supercell of 84 atoms whose images lie 11.5 Å apart. There, at one mean-value k-point, away from Γ, VASP relaxed eleven defect structures with PBEsol, and then, with r²SCAN, the best at each charge that the defect held. A relaxation stops, often at its first step in the second functional, once it is predicted to gain under 4 meV more in the first or 8 meV in the second, and that gain is counted. One that runs out of steps may have up to 50 meV left. The size correction (after Kumagai and Oba) uses a static permittivity of 12.8 to 15.8 by axis. Of three sites it is on the one that is lowest at a charge of +1, by 0.74 and 1.20 eV in PBEsol. Its other charges were started only there, and on another site its levels may differ.", "VASP then ran HSE06 on two of the defect's structures and on the perfect cell, with the atoms held. Those are the states that were stable in r²SCAN or might become so, and the hybrid hasn't tested any other charge. The valence-band top is the perfect cell's highest level, moved by r²SCAN's step from its k-point to the true top, and the gap of 1.8 eV is HSE06's by our DFT code. These values leave out spin–orbit coupling, which narrows the ground state's gap by 0.02 eV.", "A carrier is widely spread in the hybrid. In so small a cell its exchange with itself and the size correction then make its level too deep, so that isn't settled.", "As the Fermi level rises through the gap, the defect's charge goes from +1 to 0. (+1/0) isn't settled, and came out 1.81 eV above the valence-band top and 0.04 eV below the conduction-band bottom. No negative state was found to be stable in the gap.", "Counting from the valence-band top, the study from r²SCAN's energies, in the same gap, has (+1/0) not settled.", "At a charge of +1, it has 1 Rh at 2.22 Å and 5 Ba at 2.65 to 2.97 Å, where O had 1 Rh at 2.10 Å and 5 Ba at 2.60 to 2.89 Å. At a charge of 0, with one unpaired electron and 42% of the atoms' spin on two Rh, it has 1 Rh at 2.23 Å and 5 Ba at 2.68 to 2.99 Å, where O had 1 Rh at 2.10 Å and 5 Ba at 2.60 to 2.89 Å.", "At a charge of 0 a carrier has a wide orbital, which in so small a cell gains up to 0.10 eV too much by exchange with itself, so it may be bound that much less.", "Not every starting structure settled in the search for a distortion that traps an electron at a charge of +1, so a lower state at a charge of 0 may have been missed. At a charge of −1 the extra electrons spread widely from each of the search's usual starting structures that settled in PBEsol, whose conduction band lies too low. So three distorted starting structures were relaxed again at a k-point where that band lies 0.40 eV higher. None gave a settled structure with those electrons localised in the gap. A DX centre isn't ruled out.", "The remaining notes are on the crystal's structure and ground state.", "In our tests on compounds of Rh, Ir, Pd, Pt or Au with oxygen or a halogen, so narrow a gap in r²SCAN was typically 45 to 65% narrower than HSE06's, which may itself be too wide."], "on_the_method": {"known_error": "Twenty donors' levels were 0.13 eV from measured ones on average, but the eight deeper than 0.1 eV were 0.3 off and the worst 1.2."}}, "run_times": {"this_property": ["Our DFT code, r²SCAN single point (14 atoms, 48 k-points): 5 s on 4 vCPUs (AMD EPYC).", "Our DFT code, HSE06 single point with band energies (14 atoms, 90 k-points, bands at 4 k-points): 2.3 min on 16 vCPUs (Intel Xeon).", "Our DFT code, r²SCAN single point with band energies (14 atoms, 90 k-points, bands at 4 k-points): 10 s on 4 vCPUs (AMD EPYC).", "Our DFT code, r²SCAN DFPT Γ-point phonons, permittivity and Born charges with their ground state (14 atoms, 200 k-points, further k-points of its own for the field's response): 98 s on 16 vCPUs (AMD EPYC).", "pydefect, finite-size charge corrections, 11 runs: 2 to 3 s each on 4 vCPUs, summing to 25 s.", "Its runs, timed or not, include those on the perfect crystal, and the semilocal search for the defect's structures."]}}